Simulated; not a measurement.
{"formula": "InF3", "space_group": "R-3c", "property": "point defect", "of": {"defect": "Mg on In's site"}, "method": {"name": "r²SCAN supercell at one k-point, searched from several starting structures in PBEsol, relaxed in VASP, given its energies by single points in our DFT code, corrected for its size, and set against HSE06's band edges", "program": "VASP 6.6.1 for the supercells' structures, with our DFT code for their energies, our DFT code for the band edges and the permittivity, and pydefect 0.10.1 for the correction", "known_error": "Twenty-four acceptors' levels were 0.26 eV from measured ones on average, and mostly too deep, and localised holes were up to 0.8 eV too deep; formation energies were 0.5 eV off for Schottky and Frenkel pairs, nearly all in halides, and a like calculation of neutral oxygen vacancies was 0.8 eV off. All those tests but the oxygen vacancies' had VASP's energies for the supercells, and not our DFT code's. The cells weren't relaxed again in our DFT code, which would usually change the energies only slightly. A capture's relaxation and emission peak are more sensitive to that."}, "notes": ["Charges from +3 to −1 were calculated, in a supercell of 64 atoms whose images lie 10.6 Å apart. There, at one mean-value k-point, away from Γ, VASP relaxed 18 defect structures with PBEsol, and then, with r²SCAN, the best at each charge that the defect held. A relaxation stops, often at its first step in the second functional, once it is predicted to gain under 4 meV more in the first or 8 meV in the second, and that gain is counted. One that runs out of steps may have up to 50 meV left. The size correction (after Kumagai and Oba) uses a static permittivity of 5.8 to 6.5 by axis.", "The remaining notes are on the crystal's structure and ground state.", "The gap of a halide in r²SCAN is typically 25 to 35% too narrow, by our tests."], "caution": "Some of these results are doubtful; see the notes after them.", "values": {"host_band_gap_eV": 6.45, "stable_charges": [0, -1], "further_charges_may_be_stable": true, "transition_levels": [{"charges": "0/-1", "above_valence_band_eV": 2.95, "below_conduction_band_eV": 3.5, "kind": "hole localised at the defect"}], "formation_energy_with_fermi_level_at_valence_band_top_eV": {"0": 1.15, "-1": 4.1}, "formation_energy_with_fermi_level_in_mid_gap_eV": 0.87, "growth_for_these_energies": {"favours_the_defect": "most", "chemical_potentials_from_elements_at_0_K_eV": {"Mg": -9.33, "In": -7.95}, "in_equilibrium_with": ["F₂ gas at 1000 K and 1 bar", "solid MgF₂ from the Materials Project"]}, "unpaired_electrons": {"0": 1, "-1": 0}, "capture_of_a_carrier": {"charge_before": 0, "captures": "electron", "zero_phonon_line_eV": 3.5, "relaxation_energy_eV": 2.05, "mean_phonon_energy_meV": 37, "huang_rhys_factor": 55.5, "classical_barrier_to_nonradiative_capture_eV": 0.26, "emission_peak_if_radiative_eV": 1.45, "emission_width_at_300_K_eV": 0.83}}, "structure": {"cell": {"a": 5.294, "c": 14.604}, "sites": [["In", "6b", 0, 0, 0], ["F", "18e", 0.3667, 0, 0.25]], "relaxed_in": "r²SCAN", "starting_structure": "a measured one from the Crystallography Open Database"}, "ground_state": {"method": "r²SCAN", "program": "our DFT code", "energy_above_hull_meV_per_atom": 0, "magnetic_order": "none"}, "notes_on_the_results": {"notes": ["Aligned by the mean electrostatic potential, HSE06's valence-band top lies 0.97 eV below r²SCAN's, and its conduction-band bottom 0.35 eV above r²SCAN's, whose gap is 5.13 eV with the supercell's settings. Unless it is said below, a deep level stays put while those edges move, so its depth changes by that edge's shift.", "The formation energies and levels are from single points in our DFT code with r²SCAN, at the same k-point, on the structures that VASP relaxed: the perfect cell's and the defect's at charges of +3, +1, 0 and −1, and also as the trapped hole distorts it. The elements' energies are our DFT code's too, as the chemical potentials are. The structures, the spins, the orbitals that decide which states count and the relaxation that follows a capture are VASP's. So are r²SCAN's own gap and band edges above, and the energy by which the perfect crystal traps a carrier, which therefore compares only roughly with the energies here. Any other structure's energy is VASP's, plus the two codes' difference at the nearest of those charges.", "At the level (0/−1) the hole is localised on a single F (one with 1 In and 1 Mg neighbours). Its energy is taken from the orbital that it empties, in the distorted cell with that orbital filled, since r²SCAN would spread it out, and moves with the valence-band top from r²SCAN to HSE06. It isn't known whether the defect can turn positive, since no starting structure put a second hole into the first one's distortion.", "At a charge of −1, it has 6 F at 1.98 Å, where In had 6 F at 2.08 Å. At a charge of 0 the defect has the localised hole. 94% of its orbital is on one F. The F's bond to Mg, of 1.98 Å, lengthens by 0.26 Å, and its bond to In, of 2.03 Å, lengthens by 0.37 Å.", "At a charge of 0 the defect can capture an electron from the conduction-band bottom, which frees 3.50 eV. The atoms then move, by 4.9 amu^½ Å in mass-weighted distance, and give 2.05 eV to phonons, so the emission peaks at 1.45 eV. Of that relaxation, 0.59 eV is the correction for the cell's size, mostly for the ions' polarisation beyond it. The motion and its forces are only those within the cell. By the forces that set off that motion, the phonons' mean energy is 37 meV, and so the Huang–Rhys factor is 55. That makes the band 0.65 eV wide at half its height in the cold, and 0.83 eV at 300 K. The two states' parabolas cross 0.26 eV up, which is the classical barrier to capture without light. Any error in HSE06's gap passes into these energies. Stiff modes rule the phonons' mean energy, so the Huang–Rhys factor is a lower bound. In our tests in GaN, this method's emission peaks were 0.15 to 0.9 eV too low.", "These further numbers aren't settled. A state at a charge of +1 isn't counted, since this method can't put a further, loosely held hole on the same footing as the trapped first one. If it is counted, then by r²SCAN's own states, at +3, +2, +1, 0 and −1, without the trapped one, (+1/0) lies 0.89 eV above the valence-band top.", "By this method a hole also traps itself in the perfect crystal, by 1.75 eV, so no more than the rest of its depth binds it to the defect.", "F₂ is taken as no richer than at 1000 K and 1 bar, and all else is at 0 K. With the Fermi level less than 2.35 eV below the conduction-band bottom its energy is below zero, so it would form until it had pushed the Fermi level back.", "Only the nearest neighbours are listed, so longer bonds may be left out. HSE06 often makes so wide a gap too narrow, by a few tenths of an eV or, in the widest, by over 2 eV, so levels may lie further from one edge or both than is given, and one just inside the true gap may be missed. The edges' error also passes into the formation energies of charged states, and of those with a shallow or localised carrier."]}, "run_times": {"this_property": ["Our DFT code, r²SCAN single point (8 atoms, 108 k-points): 9 s on 4 vCPUs (Intel Xeon Platinum 8375C).", "Our DFT code, HSE06 single point with band energies (8 atoms, 50 k-points, bands at 2 k-points): 12 s on 16 vCPUs (AMD EPYC).", "Our DFT code, r²SCAN single point with band energies (8 atoms, 196 k-points, bands at 4 k-points): 7 s on 4 vCPUs (AMD EPYC).", "Our DFT code, r²SCAN DFPT Γ-point phonons, permittivity and Born charges with their ground state (8 atoms, 108 k-points, further k-points of its own for the field's response): 16 s on 16 vCPUs (AMD EPYC).", "pydefect, finite-size charge corrections, 27 runs: 2 to 3 s each on 4 vCPUs, summing to 71 s.", "Our DFT code, r²SCAN single point, 6 runs (64 atoms, 1 k-point): from 34 s (charged cell) to 1.8 min (spin-polarised, charged cell) on 4 vCPUs (Intel Xeon), summing to 6.0 min.", "Our DFT code, r²SCAN single point with band energies (8 atoms, 196 k-points, bands at 18 k-points): 8 s on 4 vCPUs (Intel Xeon).", "Its runs, timed or not, include those on the perfect crystal, and any on an element, but not those behind its hull of competing phases."]}}